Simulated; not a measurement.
{"formula": "Rh2IrAu", "space_group": "P4/mmm", "property": "plasma frequency and Fermi velocity", "method": {"name": "r²SCAN", "program": "The DFT code and BoltzTraP2 26.3.1", "known_error": "In our tests on 28 metals, its plasma frequencies missed the measured ones by 13% in the median and were mostly too high, most of all in the magnets Fe and FeSn, at 1.7 and 2.6 times the measured."}, "notes": ["BoltzTraP2 interpolated the bands from 767 irreducible k-points. The sums over the Fermi surface are at 300 K, without spin–orbit coupling. The plasma frequency is Drude's, unscreened. All electrons are taken to have one mean free path λ, which isn't calculated. Correlations that make electrons heavier are left out."], "values": {"plasma_frequency_eV": 6.66, "rms_fermi_velocity_1e5_m_per_s": 5.45, "resistivity_times_mean_free_path_1e-16_ohm_m2": 6.37, "lowest_plasma_frequency_eV": 5.82, "highest_plasma_frequency_eV": 7.04, "resistivity_times_mean_free_path_along_best_axis_1e-16_ohm_m2": 5.6, "resistivity_times_mean_free_path_along_worst_axis_1e-16_ohm_m2": 8.76}, "structure": {"cell": {"a": 2.747, "c": 7.828}, "sites": [["Rh", "2g", 0, 0, 0.2319], ["Ir", "1c", 0.5, 0.5, 0], ["Au", "1d", 0.5, 0.5, 0.5]], "relaxed_in": "r²SCAN", "starting_structure": "a calculated one from the Alexandria database"}, "ground_state": {"method": "r²SCAN", "program": "dft", "energy_above_hull_meV_per_atom": 72, "magnetic_order": "none"}, "notes_on_the_results": {"notes": ["The plasma frequency is 7.04 eV in the ab plane and 5.82 along c, with a root mean square of 6.66. On their own k-mesh, these sums have 0.84 states per eV and atom at the Fermi level.", "The resistivity times λ is 5.60 × 10⁻¹⁶ Ω m² in the ab plane and 8.76 along c, with a harmonic mean of 6.37."]}, "run_times": {"this_property": ["r²SCAN single point with band energies, 5 runs (4 atoms, 726 k-points): from 9 s (bands at 126 k-points) to 19 s (bands at 767 k-points) on 4 vCPUs (Intel Xeon), summing to 69 s.", "BoltzTraP2, band interpolation and Boltzmann transport, 3 runs (4 atoms, 9 bands): from 10 s (126 irreducible k-points) to 18 s (767 irreducible k-points) on 4 vCPUs (AMD EPYC), summing to 42 s.", "Together these used 7.4 vCPU-minutes."]}}